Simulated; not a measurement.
{"formula": "IrBr3", "space_group": "P-31m", "property": "spin–orbit splittings at the band edges", "method": {"name": "r²SCAN with spin–orbit coupling", "program": "dft", "known_error": "In our tests on 11 semiconductors with no atom heavier than tellurium, r²SCAN's split-off energies were typically 5% under the measured ones (in Carrier and Wei, arXiv:cond-mat/0403409), while its gaps are usually too narrow, and its spin splittings have had only one test against measurement (Sakano et al., arXiv:1205.3005)."}, "notes": ["The bands, and so the gap, were made self-consistent with spin–orbit coupling, with no atom moved.", "The crystal has an inversion, which with time reversal keeps every level twofold, so no band's spins are split.", "Coordinates of k are in the reciprocal axes of the conventional cell.", "The remaining notes are on the crystal's structure and ground state.", "In our tests on compounds of Rh, Ir, Pd, Pt or Au with oxygen or a halogen, the gap in r²SCAN+rVV10 was typically 30 to 50% narrower than HSE06's, which may itself be too wide."], "caution": "Some of these results are doubtful; see the notes after them.", "structure": {"cell": {"a": 6.344, "c": 6.114}, "sites": [["Ir", "2c", "1/3", "2/3", 0], ["Br", "6k", 0.3483, 0, 0.2271]], "relaxed_in": "r²SCAN+rVV10", "starting_structure": "a calculated one from the Open Quantum Materials Database"}, "values": {"r²SCAN_gap_without_the_coupling_eV": 1.78, "r²SCAN_gap_with_the_coupling_eV": 1.73, "valence_top_at": "M", "conduction_bottom_at": "near k = (0.67, −0.33, 0.33)", "valence_spin_splitting_meV": 0, "valence_spin_splitting_coefficient_α_eV_Å": 0, "conduction_spin_splitting_meV": 0, "conduction_spin_splitting_coefficient_α_eV_Å": 0}, "ground_state": {"method": "r²SCAN+rVV10", "program": "dft", "energy_above_hull_meV_per_atom": 10, "magnetic_order": "none"}, "notes_on_the_results": {"notes": ["Without the coupling, the valence edge at M has three levels within 548 meV. With it, the second pair of levels there lies 403 meV lower than the first, and the third 656 meV lower. The closest fit to one threefold level has a split-off energy of 292 meV. That doesn't count as a value, since levels so far apart may be unrelated, and fit by chance.", "Without the coupling, the conduction edge isn't a threefold level that lies clear of the other bands, so it gets no split-off energy.", "The remaining notes are on the crystal's structure and ground state.", "The crystal lies 10 meV per atom above another structure of this formula, one built by analogy in space group Fddd.", "Another structure of this formula, one from the Materials Project in space group C2/m, lies 8 meV per atom below the crystal."]}, "run_times": {"this_property": ["r²SCAN single point, 2 runs (8 atoms): 7 s (6×6×6 k-mesh) and 8 s (4×4×4 k-mesh) on 4 vCPUs (Intel Xeon).", "r²SCAN single point with band energies, 2 runs (8 atoms, 4×4×4 k-mesh): 8 s (bands at 60 k-points) and 24 s (bands at 63 k-points) on 4 vCPUs (Intel Xeon).", "r²SCAN+SOC single point with band energies (8 atoms, 4×4×4 k-mesh, with a search for the band edges over many further k-points): 7 s on 16 vCPUs (Intel Xeon).", "Together these used 5.0 vCPU-minutes."]}}